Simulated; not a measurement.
{"fragment": "H", "formula": "H", "covered_by": "N(CH3)2*, 5 in the cell, or 3.6 a nm²", "face": "Al₃Ti(110)", "about": "Part of a network of reactions for the thermal atomic layer deposition of Al3Ti on itself. The slab was cut from the crystal at rev-vdW-DF2's lattice (a = 3.833, c = 8.610 Å), and is 8.1 Å thick, with its lowest 57% of atoms held and Al outermost. In rev-vdW-DF2 it had the lowest surface energy of 23 endings of 9 low-index faces that aren't polar, each in its smallest cell, at chemical potentials midway between those of the film's equilibria with its two neighbouring solids. In rev-vdW-DF2's tests of this slab with Cl, CO and an adatom, a finer k-mesh than the energies' moved an energy of adsorption by up to 0.03 eV (1.9%), a wider cell (where the site was the same) by 0.007 eV (0.5%), and more held layers by 0.07 eV (4.5%), where the percentages are of those energies' mean size.", "method": "Plane-wave PAW DFT in our DFT code. rev-vdW-DF2 made the structures and vibrations, from starts that learned potentials proposed, and r²SCAN+rVV10, optB88-vdW and RPBE are single points on those structures. optB88-vdW is close kin to rev-vdW-DF2, so their agreement shows little. RPBE has no dispersion, so it binds large fragments too weakly, to the slab and to each other. A star marks what is adsorbed. Energies are electronic, with no zero-point energy unless they say so. PET-MAD ran with D3 dispersion. The slab is Al66Ti18, with its lowest 48 atoms held, in a cell of 1.40 nm² by 25 Å, with a dipole correction. Its k-mesh is 2×2 shifted for structures and 3×3 shifted for energies, which are extrapolated from a Gaussian smearing of 0.2 eV. Each energy had a search for lower electronic states. rev-vdW-DF2's also tested for a magnet, and the other methods have spin only where it found one. In a bond or a structure the slab's atoms are marked (s) and the layer's (l), and z is from the slab's highest atom under the layer alone. Atoms count as bonded within 1.22 times the sum of their covalent radii plus 0.1 Å, and hollows of different stacking aren't told apart. Wavenumbers are with the slab held still, so by the reduced mass the stretch of a bond to one of its atoms is too low, by up to about half where that atom is much the lighter. The layer is held still too, so the stretch of a heavy atom's bond to one of its light atoms can be several times too low. The layer's copies are spectators, and whatever the equation names is added to them. Every structure has that same count, which stay whole on the slab but are arranged anew, and its energy is taken against the layer alone, as its own search arranged it, which needn't be the lowest way. What is added can squeeze the spectators into the rest of a small cell, which can cost more than on a wide face at this coverage. Only a metal atom that is added, bare or in a complex, may bond to spectators, and not if one of its ligands is their like. Any other bond to one counts as another species, and so as another step. Whether such a layer would form, or last at a process's temperature, isn't tested here.", "the_layer_alone_in_rev-vdW-DF2": {"copies_by_their_bonds": {"N to 2 Al": 5}}, "known_errors": ["Against 9 binding energies of H, O and small molecules on Ru, Rh and Ir, derived from measurements, the mean absolute error was 0.33 eV (29% of the mean size) in rev-vdW-DF2, 0.49 (43%) in r²SCAN+rVV10, 0.33 (29%) in optB88-vdW and 0.29 (25%) in RPBE. In rev-vdW-DF2, all of them were too strong. RPBE's error is mostly that of NH₃ and two alkanes, which it binds too weakly or not at all. In rev-vdW-DF2, 7 differences between them of over 0.2 eV (0.61 on average) were 25% off, and 100% had the right sign. So rev-vdW-DF2 missed our pass mark (0.2 eV and 25%, with differences under 50% off and 85% right in sign). Trends between faces are barely tested. No measured case had a halogen, a precursor or a large ligand, or was on Mo or a compound.", "That check is of clean faces. Among spectators only two values were checked, water's binding among O on Ru and CO's barrier to burning among O on Rh (with 0.44 of a layer, against the measured 0.5), and the mean absolute error was 0.18 eV (20% of the mean size) in rev-vdW-DF2, 0.33 (37%) in r²SCAN+rVV10, 0.18 (21%) in optB88-vdW and 0.27 (30%) in RPBE. These are too few for a pass.", "A lower arrangement may exist. A fragment that is no step's reactant has seldom had such a start.", "Of 161 random states and tops on covered faces, a search twice as long from another seed found one lower by over 0.1 eV for 29 (18%), by 1.12 eV at most, and only a higher one for 25. It found one for 1 of the 2 that had none.", "In 14 random cases with no spin in the narrower cells, VASP's r²SCAN+rVV10 gave the saddles' heights over their two ends within 0.008 eV of this program's on average (1.0% of their mean size), and 0.04 eV at worst."], "search": "The learned potential PET-MAD relaxed 68 starts, and then 32 changes to the lowest. Another learned potential relaxed the lowest again. DFT relaxed 5 of the proposed structures.", "reaction": "0.5 H2(g) → H*", "its_energy_eV": {"covered": {"rev-vdW-DF2": -0.39, "r²SCAN+rVV10": -0.4, "optB88-vdW": -0.39, "RPBE": -0.21, "range": "0.19 eV, 55% of their mean size (0.01 eV without RPBE)", "signs": "agree"}, "clean": {"rev-vdW-DF2": -0.15, "r²SCAN+rVV10": -0.18, "optB88-vdW": -0.14, "RPBE": 0.01}}, "rise_from_the_clean_face_eV": {"rev-vdW-DF2": -0.24, "r²SCAN+rVV10": -0.22, "optB88-vdW": -0.26, "RPBE": -0.22, "range": "0.04 eV, 17% of their mean size (0.04 eV without RPBE)", "signs": "agree"}, "in_rev-vdW-DF2": {"bonded": "H to 1 Al and 1 Ti", "bonded_on_the_clean_face": "H to 2 Al and 1 Ti", "bonds_to_the_slab_Å": {"H1–Al(s)": [1.77], "H1–Ti(s)": [1.86]}, "bader_charge_e": -0.77, "work_function_eV": {"the_layer_alone": 3.06, "with_it": 3.05}, "wavenumbers_cm-1": "384 930 1370", "to_the_nearest_spectators_Å": ["H1–H(l) 2.21", "H1–H(l) 2.45", "H1–H(l) 4.24"], "structure_Å": "H1 0.00 0.00 0.04; Ti(s) 1.02 0.58 -1.40; Al(s) -0.24 -1.76 0.09; H(l) 1.13 0.28 1.92; H(l) -1.65 0.62 1.75; H(l) 3.78 0.69 1.82"}, "run_times": ["a search for a fragment's layers with the learned potential PET-MAD (174 atoms): 5,195 s on 16 vCPUs (AMD EPYC).", "anneals by molecular dynamics, and relaxations with a learned potential, and not DFT (129 atoms): 114 s on one shared H100.", "relaxations with a learned potential, and not DFT, 2 runs (129 to 130 atoms): 2 s each on one shared H100.", "rev-vdW-DF2 relaxation of a slab in our DFT code, 10 runs (129 to 130 atoms): 61 to 288 s each on 16 vCPUs (AMD EPYC, Intel Xeon).", "rev-vdW-DF2 single point on a slab in our DFT code, with a search for lower electronic states, 3 runs (129 to 130 atoms): 26 to 322 s each on 16 vCPUs (AMD EPYC, Intel Xeon).", "a search for a fragment's poses with the learned potential PET-MAD (85 atoms): 64 s on 16 vCPUs (Intel Xeon).", "a search for a fragment's poses among spectators with the learned potential PET-MAD (130 atoms): 369 s on 16 vCPUs (AMD EPYC).", "r²SCAN+rVV10 single point on a slab in our DFT code, with a search for lower electronic states, 2 runs (129 to 130 atoms): 96 to 182 s each on 16 vCPUs (AMD EPYC).", "optB88-vdW single point on a slab in our DFT code, with a search for lower electronic states, 2 runs (129 to 130 atoms): 47 to 73 s each on 16 vCPUs (AMD EPYC).", "RPBE single point on a slab in our DFT code, with a search for lower electronic states, 2 runs (129 to 130 atoms): 35 to 43 s each on 16 vCPUs (AMD EPYC).", "rev-vdW-DF2 force constants of an adsorbate by finite differences in our DFT code (130 atoms): 65 s on 16 vCPUs (AMD EPYC)."]}